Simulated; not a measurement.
{"formula": "Pd3Ag4Au2", "space_group": "C2/m", "property": "Bader charges", "method": {"name": "r²SCAN, with Bader's analysis of the density", "program": "our DFT code", "known_error": "In our tests on over 100 crystals, our DFT code's and VASP's mean charges of an element differed by 0.01 e in the median, and by about 0.3 e at most, in perchlorates, where our DFT code's match a calculation with all the electrons."}, "notes": ["A Bader charge is not an oxidation state: in a salt it's usually smaller, and in an alloy it also counts how the atoms share the space.", "Our own script averages the atoms' charges, and gives any maximum of the density on a bond between two like atoms of a non-metal or metalloid to those atoms.", "Electrons between the atoms, as in an electride, count as an atom's unless the density has a maximum there.", "The values leave out spin–orbit coupling."], "structure": {"cell": {"a": 11.918, "b": 4.085, "c": 6.409, "beta": 108.23}, "sites": [["Pd", "2a", 0, 0, 0], ["Pd", "4i", 0.4423, 0, 0.6623], ["Ag", "4i", 0.1087, 0, 0.6681], ["Ag", "4i", 0.338, 0, 0.0018], ["Au", "4i", 0.2196, 0, 0.3295]], "relaxed_in": "r²SCAN", "starting_structure": "a calculated one from the Alexandria database"}, "values": {"mean_charges_e": {"Pd": -0.08, "Ag": 0.16, "Au": -0.2}, "mean_basin_volumes_Å3": {"Pd": 16.2, "Ag": 15.7, "Au": 18.4}}, "ground_state": {"method": "r²SCAN", "program": "our DFT code", "energy_above_hull_meV_per_atom": 8, "magnetic_order": "none"}, "run_times": {"this_property": ["Our DFT code, r²SCAN single point with Bader charges (9 atoms, 672 k-points): 20 s on 16 vCPUs (AMD EPYC)."]}}